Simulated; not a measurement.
{"series": "Sharp joins with WSi2(110)", "what_changes": "the other conductor, and with it the match of the lattices", "about": "These values are gathered from the members' own records, and the series may have further members that aren't given here. A pair of members is compared in the methods that have both. The methods disagree on it if two put it in opposite orders, each by more than any stated margin, and it's otherwise too close to tell if one is within that margin. Signs are counted likewise. A percentage is null where the mean size is within the margin. Agreement between methods doesn't show that they're right.", "quantities": [{"quantity": "the specific resistance at 300 K, in fΩ m²", "methods_and_checks": [{"for": ["Cu(111)", "Al(111)", "Al3Sc(111)", "C54 TiSi2(001)", "CoAl(110)", "Ir(111)", "IrAl(110)", "Mo(110)", "MoSi2(110)", "NiAl(110)", "NiSi(010)", "Rh(111)", "RhAl(110)", "Ru(0001)", "RuAl(110)", "Si-terminated CoSi2(111)", "Si-terminated NiSi2(111)", "W(110)"], "about": "Landauer transmission at zero bias between perfect leads, by plane-wave DFT, with every method on one structure. The value is 1/G − (1/G₁ + 1/G₂)/2, where G₁ and G₂ are the ballistic conductances of the two leads alone. This method missed its lab check. On sharp joins of 27 pairs of elemental metals, the main method differed from the resistances measured in cold, mostly sputtered multilayers by a factor of 1.8 on average, with 16 too high, and several off by over threefold. A magnet counted by a quarter of the sum of its two spins' resistances. Without the 4 pairs that mix most in those samples the mean factor was 1.6. Where two pairs' measurements differ by over 75%, it ordered them rightly 83% of the time. Through a layer of h-BN it was many orders of magnitude under the one measurement, whose transferred sheet may not have been in clean contact. We found no usable measurement for a conducting liner, a residue or a compound's join."}, {"for": ["Co(0001)"], "about": "Landauer transmission at zero bias between perfect leads, by plane-wave DFT, with every method on one structure. The value is 1/G − (1/G₁ + 1/G₂)/2, where G₁ and G₂ are the ballistic conductances of the two leads alone. In a magnet each spin's resistance is found alone, and the two are combined in parallel. This method missed its lab check. On sharp joins of 27 pairs of elemental metals, the main method differed from the resistances measured in cold, mostly sputtered multilayers by a factor of 1.8 on average, with 16 too high, and several off by over threefold. A magnet counted by a quarter of the sum of its two spins' resistances. Without the 4 pairs that mix most in those samples the mean factor was 1.6. Where two pairs' measurements differ by over 75%, it ordered them rightly 83% of the time. Through a layer of h-BN it was many orders of magnitude under the one measurement, whose transferred sheet may not have been in clean contact. We found no usable measurement for a conducting liner, a residue or a compound's join."}], "members": [{"member": "Cu(111)", "note": "3:1 cells of Cu:WSi2, with their closest rows 0° apart and strains of up to 1.9%. In r²SCAN, PBEsol, LAK and PBEsol+SOC: a crystal has few channels. Other forms, in r²SCAN: 11.7 (0.01 J/m² higher).", "r²SCAN": 11.6, "PBEsol": 10.9, "LAK": 11.8, "PBEsol+SOC": 11.1}, {"member": "Al(111)", "note": "7:3 cells of Al:WSi2, with their closest rows 19° apart and strains of up to 2.6%. In r²SCAN, PBEsol, LAK and PBEsol+SOC: a crystal has few channels. ", "r²SCAN": 6.93, "PBEsol": 6.55, "LAK": 7.06, "PBEsol+SOC": 6.68}, {"member": "Al3Sc(111)", "note": "4:7 cells of Al3Sc:WSi2, with their closest rows 10° apart and strains of up to 2.0%. In r²SCAN, PBEsol, LAK and PBEsol+SOC: a crystal has few channels. Other forms, in r²SCAN: 7.79 (0.01 J/m² higher).", "r²SCAN": 7.54, "PBEsol": 7.32, "LAK": 7.71, "PBEsol+SOC": 7.42}, {"member": "C54 TiSi2(001)", "note": "1:1 cells of TiSi2:WSi2, with their closest rows 0° apart and strains of up to 2.7%. In r²SCAN, PBEsol, LAK and PBEsol+SOC: a crystal has few channels. ", "r²SCAN": 8.8, "PBEsol": 8.42, "LAK": 9.0, "PBEsol+SOC": 8.63}, {"member": "Co(0001)"}, {"member": "CoAl(110)"}, {"member": "Ir(111)", "note": "3:1 cells of Ir:WSi2, with their closest rows 0° apart and strains of up to 2.3%. In r²SCAN, PBEsol, LAK and PBEsol+SOC: a crystal has few channels. ", "r²SCAN": 11.3, "PBEsol": 10.9, "LAK": 11.7, "PBEsol+SOC": 10.6}, {"member": "IrAl(110)", "note": "11:8 cells of IrAl:WSi2, with their closest rows 13° apart and strains of up to 1.9%. In r²SCAN, PBEsol, LAK and PBEsol+SOC: a crystal has few channels. ", "r²SCAN": 21.8, "PBEsol": 20.1, "LAK": 24.9, "PBEsol+SOC": 20.4}, {"member": "Mo(110)", "note": "10:4 cells of Mo:WSi2, with their closest rows 5° apart and strains of up to 0.7%. In r²SCAN, PBEsol, LAK and PBEsol+SOC: a crystal has few channels. ", "r²SCAN": 8.75, "PBEsol": 8.29, "LAK": 9.23, "PBEsol+SOC": 8.59}, {"member": "MoSi2(110)", "note": "1:1 cells of MoSi2:WSi2, with their closest rows 0° apart and strains of up to 0.2%. In r²SCAN, PBEsol, LAK and PBEsol+SOC: a crystal has few channels. ", "r²SCAN": 1.59, "PBEsol": 1.36, "LAK": 2.31, "PBEsol+SOC": 1.49}, {"member": "NiAl(110)", "note": "8:5 cells of NiAl:WSi2, with their closest rows 24° apart and strains of up to 1.6%. In r²SCAN, PBEsol, LAK and PBEsol+SOC: a crystal has few channels. Other forms, in r²SCAN: 8.89 (0.01 J/m² higher).", "r²SCAN": 9.47, "PBEsol": 9.6, "LAK": 9.44, "PBEsol+SOC": 10.2}, {"member": "NiSi(010)", "note": "5:8 cells of NiSi:WSi2, with their closest rows 2° apart and strains of up to 2.2%. In r²SCAN, PBEsol, LAK and PBEsol+SOC: a crystal has few channels. Other forms, in r²SCAN: 8.37 (0.03 J/m² higher).", "r²SCAN": 10.4, "PBEsol": 10.0, "LAK": 10.7, "PBEsol+SOC": 10.5}, {"member": "Rh(111)", "note": "3:1 cells of Rh:WSi2, with their closest rows 0° apart and strains of up to 1.7%. In r²SCAN, PBEsol, LAK and PBEsol+SOC: a crystal has few channels. ", "r²SCAN": 10.1, "PBEsol": 9.95, "LAK": 9.98, "PBEsol+SOC": 9.99}, {"member": "RhAl(110)", "note": "11:8 cells of RhAl:WSi2, with their closest rows 13° apart and strains of up to 2.1%. In r²SCAN, PBEsol, LAK and PBEsol+SOC: a crystal has few channels. ", "r²SCAN": 15.3, "PBEsol": 14.8, "LAK": 16.0, "PBEsol+SOC": 15.0}, {"member": "Ru(0001)", "note": "3:1 cells of Ru:WSi2, with their closest rows 0° apart and strains of up to 2.0%. In r²SCAN, PBEsol, LAK and PBEsol+SOC: a crystal has few channels. ", "r²SCAN": 13.3, "PBEsol": 13.0, "LAK": 13.3, "PBEsol+SOC": 14.3}, {"member": "RuAl(110)", "note": "11:8 cells of RuAl:WSi2, with their closest rows 13° apart and strains of up to 2.1%. In r²SCAN, PBEsol, LAK and PBEsol+SOC: a crystal has few channels. Other forms, in r²SCAN: 9.03 (0.03 J/m² higher).", "r²SCAN": 9.99, "PBEsol": 9.28, "LAK": 10.6, "PBEsol+SOC": 9.87}, {"member": "Si-terminated CoSi2(111)", "note": "4:3 cells of CoSi2:WSi2, with their closest rows 0° apart and strains of up to 2.3%. In r²SCAN, PBEsol, LAK and PBEsol+SOC: a crystal has few channels. Other forms, in r²SCAN: 8.7 (0.01 J/m² higher).", "r²SCAN": 12.9, "PBEsol": 12.1, "LAK": 13.4, "PBEsol+SOC": 11.8}, {"member": "Si-terminated NiSi2(111)", "note": "4:3 cells of NiSi2:WSi2, with their closest rows 0° apart and strains of up to 1.6%. In r²SCAN, PBEsol, LAK and PBEsol+SOC: a crystal has few channels. ", "r²SCAN": 6.39, "PBEsol": 5.77, "LAK": 6.69, "PBEsol+SOC": 6.03}, {"member": "W(110)", "note": "10:4 cells of W:WSi2, with their closest rows 5° apart and strains of up to 0.5%. In r²SCAN, PBEsol, LAK and PBEsol+SOC: a crystal has few channels. ", "r²SCAN": 10.4, "PBEsol": 9.86, "LAK": 11.2, "PBEsol+SOC": 11.1}]}, {"quantity": "the work of adhesion (the least, where several interfaces were parted), in J/m²", "methods_and_checks": ["Plane-wave DFT, at 0 K, with the other methods as single points. Works of adhesion missed our lab check, on 12 similar pairs, nearly all with Cu. Clean cells at 0 K differed from the measurements, most of which were made hot, by 99% of their size on average (10 too high)."], "members": [{"member": "Cu(111)", "note": "3:1 cells of Cu:WSi2, with their closest rows 0° apart and strains of up to 1.9%.", "r²SCAN": 3.0, "PBEsol": 3.28, "RPBE": 2.36}, {"member": "Al(111)", "note": "7:3 cells of Al:WSi2, with their closest rows 19° apart and strains of up to 2.6%.", "r²SCAN": 2.42, "PBEsol": 2.66, "RPBE": 2.1}, {"member": "Al3Sc(111)", "note": "4:7 cells of Al3Sc:WSi2, with their closest rows 10° apart and strains of up to 2.0%.", "r²SCAN": 2.52, "PBEsol": 2.76, "RPBE": 2.16}, {"member": "C54 TiSi2(001)", "note": "1:1 cells of TiSi2:WSi2, with their closest rows 0° apart and strains of up to 2.7%.", "r²SCAN": 4.29, "PBEsol": 4.57, "RPBE": 3.77}, {"member": "Co(0001)"}, {"member": "CoAl(110)"}, {"member": "Ir(111)", "note": "3:1 cells of Ir:WSi2, with their closest rows 0° apart and strains of up to 2.3%.", "r²SCAN": 4.77, "PBEsol": 5.02, "RPBE": 4.07}, {"member": "IrAl(110)", "note": "11:8 cells of IrAl:WSi2, with their closest rows 13° apart and strains of up to 1.9%.", "r²SCAN": 3.01, "PBEsol": 3.28, "RPBE": 2.54}, {"member": "Mo(110)", "note": "10:4 cells of Mo:WSi2, with their closest rows 5° apart and strains of up to 0.7%.", "r²SCAN": 4.48, "PBEsol": 4.75, "RPBE": 3.92}, {"member": "MoSi2(110)", "note": "1:1 cells of MoSi2:WSi2, with their closest rows 0° apart and strains of up to 0.2%.", "r²SCAN": 4.7, "PBEsol": 4.97, "RPBE": 4.12}, {"member": "NiAl(110)", "note": "8:5 cells of NiAl:WSi2, with their closest rows 24° apart and strains of up to 1.6%.", "r²SCAN": 3.11, "PBEsol": 3.32, "RPBE": 2.6}, {"member": "NiSi(010)", "note": "5:8 cells of NiSi:WSi2, with their closest rows 2° apart and strains of up to 2.2%.", "r²SCAN": 3.26, "PBEsol": 3.5, "RPBE": 2.72}, {"member": "Rh(111)", "note": "3:1 cells of Rh:WSi2, with their closest rows 0° apart and strains of up to 1.7%.", "r²SCAN": 4.84, "PBEsol": 5.12, "RPBE": 4.12}, {"member": "RhAl(110)", "note": "11:8 cells of RhAl:WSi2, with their closest rows 13° apart and strains of up to 2.1%.", "r²SCAN": 2.9, "PBEsol": 3.17, "RPBE": 2.43}, {"member": "Ru(0001)", "note": "3:1 cells of Ru:WSi2, with their closest rows 0° apart and strains of up to 2.0%.", "r²SCAN": 4.95, "PBEsol": 5.23, "RPBE": 4.27}, {"member": "RuAl(110)", "note": "11:8 cells of RuAl:WSi2, with their closest rows 13° apart and strains of up to 2.1%.", "r²SCAN": 3.84, "PBEsol": 4.07, "RPBE": 3.27}, {"member": "Si-terminated CoSi2(111)", "note": "4:3 cells of CoSi2:WSi2, with their closest rows 0° apart and strains of up to 2.3%.", "r²SCAN": 2.45, "PBEsol": 2.72, "RPBE": 2.02}, {"member": "Si-terminated NiSi2(111)", "note": "4:3 cells of NiSi2:WSi2, with their closest rows 0° apart and strains of up to 1.6%.", "r²SCAN": 2.16, "PBEsol": 2.44, "RPBE": 1.82}, {"member": "W(110)", "note": "10:4 cells of W:WSi2, with their closest rows 5° apart and strains of up to 0.5%.", "r²SCAN": 4.71, "PBEsol": 4.96, "RPBE": 4.14}]}]}